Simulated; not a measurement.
{"formula": "Sr2ScSbO6", "space_group": "P2_1/c", "property": "point defect", "of": {"defect": "interstitial H"}, "method": {"name": "HSE06 supercell at one k-point, with the atoms held where r²SCAN left them after a search in PBEsol, and corrected for its size", "program": "VASP 6.6.1, with our DFT code for the band gap and the permittivities, and pydefect 0.10.1 for the correction", "known_error": "Hydrogen's levels were 0.09 eV from measured ones on average in eight semiconductors, though in wide gaps it came out deep where a shallow state is also seen."}, "notes": ["Charges from +1 to −1 were calculated, in a supercell of 80 atoms whose images lie 11.4 Å apart. There, at one mean-value k-point, away from Γ, VASP relaxed eleven defect structures with PBEsol, and then, with r²SCAN, the best at each charge that the defect held. A relaxation stops, often at its first step in the second functional, once it is predicted to gain under 4 meV more in the first or 8 meV in the second, and that gain is counted. One that runs out of steps may have up to 50 meV left. The size correction (after Kumagai and Oba) uses a static permittivity of 18 to 21 by axis.", "VASP then ran HSE06 on three of the defect's structures and on the perfect cell, with the atoms held. Those are the states that were stable in r²SCAN or might become so, and the hybrid hasn't tested any other charge. The valence-band top is the perfect cell's highest level, moved by r²SCAN's step from its k-point to the true top, and the gap of 5.7 eV is HSE06's by our DFT code. These values leave out spin–orbit coupling, which hardly changes the ground state's gap.", "Only its likeliest places were calculated, so a lower one may have been missed. Only the nearest neighbours are listed, so longer bonds may be left out.", "The remaining notes are on the crystal's structure and ground state.", "The gap in r²SCAN is typically 20 to 30% too narrow, by our tests."], "caution": "Some of these results are doubtful; see the notes after them.", "values": {"host_band_gap_eV": 5.71, "stable_charges": [1, -1], "transition_levels": [{"charges": "+1/-1", "above_valence_band_eV": 4.35, "below_conduction_band_eV": 1.35}]}, "structure": {"cell": {"a": 5.7, "b": 5.689, "c": 9.848, "beta": 125.3}, "sites": [["Sr", "4e", 0.254, 0.0167, 0.7503], ["Sc", "2a", 0, 0, 0], ["Sb", "2d", 0.5, 0, 0.5], ["O", "4e", 0.2001, 0.0074, 0.2568], ["O", "4e", 0.2641, 0.7212, 0.0296], ["O", "4e", 0.3098, 0.2333, 0.0297]], "relaxed_in": "r²SCAN", "starting_structure": "a calculated one from the Materials Project"}, "ground_state": {"method": "r²SCAN", "program": "our DFT code", "energy_above_hull_meV_per_atom": 0, "magnetic_order": "none"}, "notes_on_the_results": {"notes": ["As the Fermi level rises through the gap, the defect's charge goes from +1 to −1. (+1/−1) lies 4.35 eV above the valence-band top and 1.35 eV below the conduction-band bottom. It takes more than one electron at once (negative U), and there the charge 0 lies 0.55 eV higher.", "Counting from the valence-band top, the study from r²SCAN's energies, in the same gap, has (+1/−1) at 4.28 eV.", "At a charge of +1, it has 1 O at 1.00 Å. At a charge of −1, it has 1 Sc at 1.87 Å, 2 O at 2.17 to 2.20 Å and 2 Sr at 2.26 Å, and one O atom has moved 0.7 Å away from it.", "HSE06 often makes so wide a gap too narrow, by a few tenths of an eV or, in the widest, by over 2 eV, so levels may lie further from one edge or both than is given, and one just inside the true gap may be missed."]}, "run_times": {"this_property": ["Our DFT code, r²SCAN single point (20 atoms, 36 k-points): 11 s on 4 vCPUs (Intel Xeon 6975P-C).", "Our DFT code, HSE06 single point with band energies (20 atoms, 24 k-points, bands at 3 k-points): 95 s on 16 vCPUs (Intel Xeon).", "Our DFT code, r²SCAN single point with band energies (20 atoms, 80 k-points, bands at 4 k-points): 30 s on 4 vCPUs (Intel Xeon).", "Our DFT code, r²SCAN DFPT Γ-point phonons, permittivity and Born charges with their ground state (20 atoms, 36 k-points, further k-points of its own for the field's response): 43 s on 16 vCPUs (AMD EPYC).", "pydefect, finite-size charge corrections, 14 runs: 2 to 4 s each on 4 vCPUs, summing to 33 s.", "Its runs, timed or not, include those on the perfect crystal, and the semilocal search for the defect's structures."]}}